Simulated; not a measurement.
{"formula": "C9H7IN2O", "space_group": "P-1", "property": "spin–orbit splittings at the band edges", "method": {"name": "r²SCAN with spin–orbit coupling", "program": "dft", "known_error": "In our tests on 11 semiconductors with no atom heavier than tellurium, r²SCAN's split-off energies were typically 5% under the measured ones (in Carrier and Wei, arXiv:cond-mat/0403409), while its gaps are usually too narrow, and its spin splittings have had only one test against measurement (Sakano et al., arXiv:1205.3005)."}, "notes": ["The bands, and so the gap, were made self-consistent with spin–orbit coupling, with no atom moved.", "The crystal has an inversion, which with time reversal keeps every level twofold, so no band's spins are split.", "Coordinates of k are in the reciprocal axes of the conventional cell.", "The remaining notes are on the crystal's structure and ground state.", "In a crystal of molecules, the gap in r²SCAN+rVV10 was typically 35 to 45% narrower than by G₀W₀ in our tests."], "structure": {"cell": {"a": 4.622, "b": 9.067, "c": 11.513, "alpha": 106.98, "beta": 97.41, "gamma": 91.84}, "sites": [["C", "2i", 0.0195, 0.363, 0.2956], ["C", "2i", 0.0244, 0.2518, 0.0742], ["C", "2i", 0.0311, 0.1757, 0.8505], ["C", "2i", 0.0826, 0.6438, 0.8261], ["C", "2i", 0.1447, 0.8162, 0.2662], ["C", "2i", 0.2347, 0.1545, 0.1014], ["C", "2i", 0.2298, 0.2661, 0.3183], ["C", "2i", 0.2957, 0.5418, 0.8464], ["C", "2i", 0.3371, 0.1622, 0.2216], ["H", "2i", 0.0694, 0.5558, 0.6308], ["H", "2i", 0.0717, 0.9005, 0.3433], ["H", "2i", 0.1085, 0.7007, 0.2756], ["H", "2i", 0.2647, 0.6942, 0.0579], ["H", "2i", 0.3191, 0.0731, 0.0274], ["H", "2i", 0.3782, 0.8369, 0.2654], ["H", "2i", 0.5022, 0.0857, 0.238], ["O", "2i", 0.2594, 0.1111, 0.8519], ["N", "2i", 0.0842, 0.752, 0.0448], ["N", "2i", 0.4685, 0.4574, 0.8623], ["I", "2i", 0.392, 0.2722, 0.4984]], "relaxed_in": "r²SCAN+rVV10", "starting_structure": "a measured one from the Crystallography Open Database"}, "values": {"r²SCAN_gap_without_the_coupling_eV": 2.99, "r²SCAN_gap_with_the_coupling_eV": 2.98, "valence_top_at": "zone-boundary point k = (0.5, 0, 0)", "conduction_bottom_at": "zone-boundary point k = (0, 0, 0.5)", "valence_spin_splitting_meV": 0, "valence_spin_splitting_coefficient_α_eV_Å": 0, "conduction_spin_splitting_meV": 0, "conduction_spin_splitting_coefficient_α_eV_Å": 0}, "ground_state": {"method": "r²SCAN+rVV10", "program": "dft", "energy_above_hull_meV_per_atom": 289, "magnetic_order": "none"}, "notes_on_the_results": {"notes": ["Without the coupling, neither edge is a threefold level that lies clear of the other bands, so no split-off energy is given."]}, "run_times": {"this_property": ["r²SCAN single point, 2 runs (40 atoms): 7 s (24 k-points) and 15 s (84 k-points) on 16 vCPUs (Intel Xeon).", "r²SCAN single point with band energies, 2 runs (40 atoms, 24 k-points): 13 s (bands at 36 k-points) and 27 s (bands at 70 k-points) on 16 vCPUs (Intel Xeon).", "r²SCAN+SOC single point with band energies (40 atoms, 24 k-points, with a search for the band edges over many further k-points): 12 s on 16 vCPUs (AMD EPYC).", "Together these used 20 vCPU-minutes."]}}